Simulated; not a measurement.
{"fragment": "Al(C2H5)3", "formula": "AlC6H15", "covered_by": "N(CH3)2*, 5 in the cell, or 3.7 a nm²", "face": "γ-TiAl(110)", "about": "Part of a network of reactions for the thermal atomic layer deposition of TiAl on itself. The slab was cut from the crystal at rev-vdW-DF2's lattice (a = 2.808, c = 4.064 Å), and is 8.4 Å thick, with its lowest 57% of atoms held and Al outermost. Its indices are those of the usual four-atom cell, whose a is √2 times that one. In rev-vdW-DF2 it had the lowest surface energy, by only 1 to 3%, of 8 endings of 5 low-index faces that aren't polar, each in its smallest cell, at chemical potentials midway between those of the film's equilibria with its two neighbouring solids. In rev-vdW-DF2's tests of this slab with Cl, CO and an adatom, a finer k-mesh than the energies' moved an energy of adsorption by up to 0.02 eV (1.3%), a wider cell (where the site was the same) by 0.02 eV (1.4%), and more held layers by 0.09 eV (6.0%), where the percentages are of those energies' mean size. The film is taken to be this form of the crystal, though it may grow in another, or be amorphous. The clean slab has no moment in rev-vdW-DF2, but r²SCAN+rVV10 has a magnetic state that is 5 meV an atom lower, which isn't used.", "method": "Plane-wave PAW DFT in our DFT code. rev-vdW-DF2 made the structures and vibrations, from starts that learned potentials proposed, and r²SCAN+rVV10, optB88-vdW and RPBE are single points on those structures. optB88-vdW is close kin to rev-vdW-DF2, so their agreement shows little. RPBE has no dispersion, so it binds large fragments too weakly, to the slab and to each other. A star marks what is adsorbed. Energies are electronic, with no zero-point energy unless they say so. PET-MAD ran with D3 dispersion. The slab is Al48Ti36, with its lowest 48 atoms held, in a cell of 1.37 nm² by 27.5 Å, with a dipole correction. Its k-mesh is 2×2 shifted for structures and 3×3 for energies, which are extrapolated from a Gaussian smearing of 0.2 eV. Each energy had a search for lower electronic states. rev-vdW-DF2's also tested for a magnet, and the other methods have spin only where it found one. In a bond or a structure the slab's atoms are marked (s) and the layer's (l), and z is from the slab's highest atom under the layer alone. Atoms count as bonded within 1.22 times the sum of their covalent radii plus 0.1 Å, and hollows of different stacking aren't told apart. Wavenumbers are with the slab held still, so by the reduced mass the stretch of a bond to one of its atoms is too low, by up to about half where that atom is much the lighter. The layer is held still too, so the stretch of a heavy atom's bond to one of its light atoms can be several times too low. The layer's copies are spectators, and whatever the equation names is added to them. Every structure has that same count, which stay whole on the slab but are arranged anew, and its energy is taken against the layer alone, as its own search arranged it, which needn't be the lowest way. What is added can squeeze the spectators into the rest of a small cell, which can cost more than on a wide face at this coverage. Only a metal atom that is added, bare or in a complex, may bond to spectators, and not if one of its ligands is their like. Any other bond to one counts as another species, and so as another step. Whether such a layer would form, or last at a process's temperature, isn't tested here.", "the_layer_alone_in_rev-vdW-DF2": {"copies_by_their_bonds": {"N to 2 Al": 4, "N to 1 Al": 1}}, "known_errors": ["Against 9 binding energies of H, O and small molecules on Ru, Rh and Ir, derived from measurements, the mean absolute error was 0.33 eV (29% of the mean size) in rev-vdW-DF2, 0.49 (43%) in r²SCAN+rVV10, 0.33 (29%) in optB88-vdW and 0.29 (25%) in RPBE. In rev-vdW-DF2, all of them were too strong. RPBE's error is mostly that of NH₃ and two alkanes, which it binds too weakly or not at all. In rev-vdW-DF2, 7 differences between them of over 0.2 eV (0.61 on average) were 25% off, and 100% had the right sign. So rev-vdW-DF2 missed our pass mark (0.2 eV and 25%, with differences under 50% off and 85% right in sign). Trends between faces are barely tested. No measured case had a halogen, a precursor or a large ligand, or was on Mo or a compound.", "In all 26 whole reactions that were checked against tabulated enthalpies (of metal halides, carbonyls and RuO₄), all four methods put the way from the gaseous precursor to the film too far uphill, by a mean 1.6 to 1.9 eV a molecule (47% to 57% of the mean size). Their spread doesn't show this error, and how it's shared among the steps is unknown.", "That check is of clean faces. Among spectators only two values were checked, water's binding among O on Ru and CO's barrier to burning among O on Rh (with 0.44 of a layer, against the measured 0.5), and the mean absolute error was 0.18 eV (20% of the mean size) in rev-vdW-DF2, 0.33 (37%) in r²SCAN+rVV10, 0.18 (21%) in optB88-vdW and 0.27 (30%) in RPBE. These are too few for a pass.", "A lower arrangement may exist. A fragment that is no step's reactant has seldom had such a start.", "Of 161 random states and tops on covered faces, a search twice as long from another seed found one lower by over 0.1 eV for 29 (18%), by 1.12 eV at most, and only a higher one for 25. It found one for 1 of the 2 that had none.", "In 14 random cases with no spin in the narrower cells, VASP's r²SCAN+rVV10 gave the saddles' heights over their two ends within 0.008 eV of this program's on average (1.0% of their mean size), and 0.04 eV at worst."], "search": "The learned potential PET-MAD relaxed 56 starts, and then 32 changes to the lowest. The starts brought the free molecule down onto the layer or into a hole in it, or took its poses from the clean face, so a lower form may lie behind a barrier. Some were set aside, as it broke up (5 starts); one of the slab's atoms left its site (4 starts). Another learned potential relaxed the lowest again. DFT relaxed 5 of the proposed structures.", "reaction": "Al(C2H5)3(g) → Al(C2H5)3*", "its_energy_eV": {"covered": {"rev-vdW-DF2": -0.63, "r²SCAN+rVV10": -0.68, "optB88-vdW": -0.86, "RPBE": 0.42, "range": "1.28 eV, 198% of their mean size (0.23 eV without RPBE)", "signs": "differ, but only by RPBE's"}, "clean": {"rev-vdW-DF2": -1.15, "r²SCAN+rVV10": -1.34, "optB88-vdW": -1.14, "RPBE": 0.12}}, "rise_from_the_clean_face_eV": {"rev-vdW-DF2": 0.52, "r²SCAN+rVV10": 0.66, "optB88-vdW": 0.27, "RPBE": 0.29, "range": "0.39 eV, 90% of their mean size (0.39 eV without RPBE)", "signs": "agree"}, "entrance": "PET-MAD pressed the molecule through the layer onto the slab and lifted it off in several ways, and DFT relaxed only the highest point of the lowest one or two, with the height of its centre held and springs that keep its bonds from stretching far, which can raise it. A point whose layer then moved by over 0.8 Å is passed over, so the easiest way in may be lower. It lay 5.4 Å from the slab, and at 0.67 eV against the free molecule in rev-vdW-DF2. It was still 1.5 Å above the layer there, so that energy probably comes from bending the molecule or rearranging the layer, which weren't told apart. It may be a real cost of getting ready to bind, or may be the search's.", "in_rev-vdW-DF2": {"bonded": "it lies clear of the slab", "bonded_on_the_clean_face": "Al to 2 Al and 1 Ti; C to 1 Al (×2)", "bonds_to_the_slab_Å": "none, and the nearest contact is 3.51 Å", "own_bonds_Å": {"Al1–C2": 1.99, "C2–C5": 1.54, "Al1–C9": 1.98, "C9–C12": 1.54, "Al1–C16": 1.98, "C16–C19": 1.54}, "bader_charge_e": -0.02, "bader_charges_e": {"Al1": 2.23, "C2": -0.66, "C5": 0.04, "C9": -0.66, "C12": 0.04, "C16": -0.66, "C19": 0.03}, "work_function_eV": {"the_layer_alone": 3.38, "with_it": 3.44}, "wavenumbers_cm-1": "37 48 52 58 69 80 90 95 107 117 136 150 199 215 234 270 287 301 468 531 540 608 632 641 890 891 907 932 937 939 983 990 996 1176 1181 1182 1212 1214 1218 1362 1362 1365 1393 1397 1398 1442 1444 1444 1454 1455 1457 2879 2881 2889 2912 2912 2914 2922 2936 2939 2959 2960 2963 2975 2977 2980", "to_the_nearest_spectators_Å": ["H20–H(l) 2.38", "H3–H(l) 2.43", "Al1–H(l) 2.49"], "structure_Å": "Al1 0.00 0.00 5.10; C2 -0.11 -1.94 5.49; H3 -1.08 -2.34 5.17; H4 -0.13 -2.00 6.59; C5 1.03 -2.85 4.97; H6 2.02 -2.47 5.27; H7 1.03 -2.91 3.87; H8 0.94 -3.88 5.35; C9 1.69 0.98 5.41; H10 1.80 1.06 6.51; H11 2.56 0.38 5.09; C12 1.76 2.39 4.80; H13 0.94 3.03 5.17; H14 2.71 2.91 5.02; H15 1.66 2.37 3.70; C16 -1.64 1.06 4.81; H17 -1.38 1.99 4.26; H18 -1.95 1.42 5.81; C19 -2.83 0.37 4.13; H20 -3.74 0.99 4.13; H21 -2.62 0.13 3.07; H22 -3.09 -0.58 4.62; H(l) -5.57 1.20 2.62; H(l) -1.54 -2.31 2.78; H(l) 0.21 -1.05 2.85"}, "notes": ["Al(C2H5)3* is bound differently on the clean face (Al to 2 Al and 1 Ti; C to 1 Al (×2)), so the two faces' values are of unlike states."], "doubts": ["Some of these results are doubtful; see the notes after them."], "notes_on_the_results": {"doubts": ["On PET-MAD 8 of 56 starts of Al(C2H5)3* broke up, so it may split where it reaches the slab, as most of those starts put it in a ready hole in the layer. Its state is only the lowest that stayed whole.", "In rev-vdW-DF2 2 of 5 starts of Al(C2H5)3* on the clean face didn't stay as they were. The lowest of those became Al(C2H5)* + 2 C2H5*, 0.29 eV below the given state, which may be short-lived.", "On PET-MAD 59 of 112 starts of Al(C2H5)3* on the clean face broke up, so it may split as it lands. Its state is only the lowest that stayed whole."]}, "run_times": ["a search for a fragment's layers with the learned potential PET-MAD (192 atoms): 5,707 s on 16 vCPUs (AMD EPYC).", "anneals by molecular dynamics, and relaxations with a learned potential, and not DFT (129 atoms): 104 s on one shared H100.", "relaxations with a learned potential, and not DFT, 2 runs (129 to 151 atoms): 1 to 3 s each on one shared H100.", "rev-vdW-DF2 relaxation of a slab in our DFT code, 9 runs (129 to 151 atoms): 113 to 668 s each on 16 vCPUs (AMD EPYC, Intel Xeon).", "rev-vdW-DF2 single point on a slab in our DFT code, with a search for lower electronic states, 6 runs (129 to 151 atoms): 36 to 505 s each on 16 vCPUs (AMD EPYC, Intel Xeon).", "a search for a fragment's poses with the learned potential PET-MAD (106 atoms): 2,260 s on 16 vCPUs (AMD EPYC).", "a search for a fragment's poses among spectators with the learned potential PET-MAD (151 atoms): 2,826 s on 16 vCPUs (Intel Xeon).", "r²SCAN+rVV10 single point on a slab in our DFT code, with a search for lower electronic states, 4 runs (129 to 151 atoms): 183 to 287 s each on 16 vCPUs (AMD EPYC).", "optB88-vdW single point on a slab in our DFT code, with a search for lower electronic states, 4 runs (129 to 151 atoms): 66 to 137 s each on 16 vCPUs (AMD EPYC, Intel Xeon).", "RPBE single point on a slab in our DFT code, with a search for lower electronic states, 4 runs (129 to 151 atoms): 57 to 98 s each on 16 vCPUs (AMD EPYC).", "rev-vdW-DF2 force constants of an adsorbate by finite differences in our DFT code, 4 runs (151 atoms): 537 to 880 s each on 16 vCPUs (AMD EPYC, Intel Xeon).", "rev-vdW-DF2 relaxation with a molecule's height held in our DFT code, with the learned potential PET-MAD choosing the steps, 2 runs (151 atoms): 151 to 154 s each on 16 vCPUs (AMD EPYC)."]}